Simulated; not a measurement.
{"formula": "Ba2PtAuZn", "space_group": "P2_1/m", "property": "Bader charges", "method": {"name": "r²SCAN, with Bader's analysis of the density", "program": "our DFT code", "known_error": "In our tests on over 100 crystals, our DFT code's and VASP's mean charges of an element differed by 0.01 e in the median, and by about 0.3 e at most, in perchlorates, where our DFT code's match a calculation with all the electrons."}, "notes": ["Sites are numbered by element in the order of the structure's list, and are given only where an element's atoms differ by 0.05 e or more.", "A Bader charge is not an oxidation state: in a salt it's usually smaller, and in an alloy it also counts how the atoms share the space.", "Our own script averages the atoms' charges, and gives any maximum of the density on a bond between two like atoms of a non-metal or metalloid to those atoms.", "Electrons between the atoms, as in an electride, count as an atom's unless the density has a maximum there.", "The values leave out spin–orbit coupling."], "structure": {"cell": {"a": 8.12, "b": 4.612, "c": 8.62, "beta": 113.81}, "sites": [["Ba", "2e", 0.074, 0.25, 0.2215], ["Ba", "2e", 0.6361, 0.25, 0.3343], ["Pt", "2e", 0.0754, 0.25, 0.6116], ["Au", "2e", 0.6598, 0.25, 0.9166], ["Zn", "2e", 0.3027, 0.25, 0.9218]], "relaxed_in": "r²SCAN", "starting_structure": "a calculated one from the Alexandria database"}, "values": {"mean_charges_e": {"Ba": 1.18, "Pt": -1.23, "Au": -1.29, "Zn": 0.15}, "charges_of_unlike_sites_e": {"Ba1": 1.22, "Ba2": 1.15}, "mean_basin_volumes_Å3": {"Ba": 30.9, "Pt": 30.0, "Au": 38.0, "Zn": 17.9}}, "ground_state": {"method": "r²SCAN", "program": "our DFT code", "energy_above_hull_meV_per_atom": 70, "magnetic_order": "none"}, "run_times": {"this_property": ["Our DFT code, r²SCAN single point with Bader charges (10 atoms, 324 k-points): 24 s on 16 vCPUs (AMD EPYC)."]}}